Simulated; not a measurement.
{"step": "MoO2(NH)Cl* → MoO2Cl* + NH*", "face": "β-Mo₂N(001)", "about": "Part of a network of reactions for the thermal atomic layer deposition of Mo2N on itself. The slab was cut from the crystal at rev-vdW-DF2's lattice (a = 4.244, c = 7.987 Å), and is 10.3 Å thick, with its lowest 67% of atoms held and Mo and N outermost. In rev-vdW-DF2 it had the lowest surface energy of 12 endings with the film's own formula, of 8 low-index faces that aren't polar, each in its smallest cell. In rev-vdW-DF2's tests of this slab with Cl, CO and an adatom, a finer k-mesh than the energies' moved an energy of adsorption by up to 0.03 eV (1.3%), a wider cell (where the site was the same) by 0.01 eV (0.4%), and more held layers by 0.01 eV (0.6%), where the percentages are of those energies' mean size. In rev-vdW-DF2 3.5% of the bulk crystal's phonon modes are imaginary, down to 125i cm⁻¹, so it may distort, though this slab didn't. By that functional's static energies this ending would take up more N wherever the film is stable, so a lone fragment here binds to a face that would probably be partly covered. Vibrations are taken on a rigid slab, so by the reduced mass the stretch of a bond to one of its N, other than H's, can be a quarter or more too low. The film is taken to be this form of the crystal, though it may grow in another, or be amorphous.", "method": "Plane-wave PAW DFT in our DFT code. rev-vdW-DF2 made the structures and vibrations, from starts that learned potentials proposed, and r²SCAN+rVV10, optB88-vdW and RPBE are single points on those structures. optB88-vdW is close kin to rev-vdW-DF2, so their agreement shows little, and RPBE has no dispersion, so it binds large fragments too weakly. A star marks what is adsorbed. Each fragment is alone in its cell on a clean face, where a film that grows is crowded and rough. Energies are electronic, with no zero-point energy unless they say so. The slab is Mo72N36, with its lowest 72 atoms held, in a cell of 1.08 nm² by 27.5 Å, with a dipole correction. Its k-mesh is 2×2 shifted for structures and 3×3 shifted for energies, which are extrapolated from a Gaussian smearing of 0.2 eV. Each energy had a search for lower electronic states. rev-vdW-DF2's also tested for a magnet, and the other methods have spin only where it found one. Wavenumbers are with the slab held still, so by the reduced mass the stretch of a bond to one of its atoms is too low, by up to about half where that atom is much the lighter. Reactants and products are each at their lowest found, and apart, from runs that aren't among those timed here. Atoms count as bonded within 1.22 times the sum of their covalent radii plus 0.1 Å, and hollows of different stacking aren't told apart.", "search": "The learned potential PET-MAD began 18 scans and 40 guesses with the bonds half made, and refined the lowest, which it also tried at 24 other places. Another learned potential climbed from 32 copies of the lowest tops. DFT tried 3 of the lowest paths, and a lower one may exist. Moves between sites and conformers are taken to be faster than the step. One calculator jumped between all these structures, which is the likely cause of any warning on its trajectory's energy.", "known_errors": ["Against 15 barriers of small molecules on Ru, Rh, Ir and NiAl, derived from measurements (three are those of functionals that match molecular beams, one of them RPBE), the mean absolute error was 0.41 eV (46% of the mean size) in rev-vdW-DF2, 0.50 (55%) in r²SCAN+rVV10, 0.35 (39%) in optB88-vdW and 0.16 (18%) in RPBE. On average rev-vdW-DF2 put the 7 from the gas 0.56 eV (77%) too low, the 5 splittings on the surface 0.29 eV (31%) too low and the 3 recombinations 0.28 eV (22%) too high. In rev-vdW-DF2, 29 differences between them of over 0.2 eV (0.87 on average) were 58% off, and 86% had the right sign. So rev-vdW-DF2 missed our pass mark (0.2 eV and 25%, with differences under 50% off and 85% right in sign). RPBE met it. Trends between faces are barely tested. No measured case had a halogen, a precursor or a large ligand, or was on Mo or a silicide.", "In all 26 whole reactions that were checked against tabulated enthalpies (of metal halides, carbonyls and RuO₄), all four methods put the way from the gaseous precursor to the film too far uphill, by a mean 1.6 to 1.9 eV a molecule (47% to 57% of the mean size). Their spread doesn't show this error, and how it's shared among the steps is unknown.", "A random 162 steps were searched again on PET-MAD alone, about three times as hard and from another seed. In rev-vdW-DF2 its top was over 0.1 eV lower (about 14% of a typical barrier) in 24, and that much higher in 11. Only 10 of the lower ones were converged saddles that lead to the products, and those were at most 0.5 eV lower.", "As a test of the program alone, VASP made r²SCAN+rVV10 single points on the same structures for 1099 steps of smaller fragments without spin. Its barriers differed from our DFT code's by a mean 0.004 eV (0.6% of their mean size), and by at most 0.03."], "outcome": "The top is a saddle that was converged on DFT's forces, with a negative curvature along its mode. DFT relaxations from its two sides gave the structures before and after it. Those could stop at 0.05 eV/Å, so either may be a shelf and no true minimum.", "top_above_the_reactants_eV": {"rev-vdW-DF2": 1.08, "r²SCAN+rVV10": 1.16, "optB88-vdW": 1.06, "RPBE": 1.02, "range": "0.14 eV, 13% of their mean size (0.10 eV without RPBE)"}, "reaction_energy_eV": {"rev-vdW-DF2": 0.05, "r²SCAN+rVV10": 0.25, "optB88-vdW": 0.08, "RPBE": 0.09, "range": "0.20 eV, 170% of their mean size (0.20 eV without RPBE)", "signs": "agree"}, "rates": {"about": "By transition-state theory, at kT/h over the highest in free energy of the top and the two sides, with no tunnelling, diffusion or count of equivalent paths. Where two fragments meet, a constant is per site, and is to be multiplied by both coverages. The adsorbate's atoms vibrate harmonically on a rigid slab, with imaginary modes and those under 50 cm⁻¹ raised to that, which understates the entropy of what is loosely bound.", "°C": [200, 300, 400], "forward": {"rev-vdW-DF2_zero_point_change_to_the_top_eV": -0.04, "rev-vdW-DF2_prefactor_over_the_top_at_300_°C_per_s": "1.2e+13", "log10_rate_constant_per_s": {"rev-vdW-DF2": [2.0, 4.0, 5.4], "r²SCAN+rVV10": [1.1, 3.2, 4.7], "optB88-vdW": [2.2, 4.1, 5.5], "RPBE": [2.7, 4.5, 5.8], "range": [1.6, 1.3, 1.1], "range_without_RPBE": [1.1, 0.9, 0.8]}}, "backward": {"rev-vdW-DF2_zero_point_change_to_the_top_eV": -0.03, "rev-vdW-DF2_prefactor_over_the_top_at_300_°C_per_s": "5.4e+12", "log10_rate_constant_per_s": {"rev-vdW-DF2": [2.1, 4.0, 5.3], "r²SCAN+rVV10": [3.3, 5.0, 6.2], "optB88-vdW": [2.6, 4.4, 5.6], "RPBE": [3.2, 4.9, 6.1], "range": [1.2, 1.0, 0.9], "range_without_RPBE": [1.2, 1.0, 0.9]}}}, "in_rev-vdW-DF2": {"apart": {"MoO2(NH)Cl*": "Mo to 4 Mo; Cl to 1 Mo; N to 1 Mo; O to 1 Mo (×2)", "MoO2Cl*": "Mo to 4 Mo; Cl to 1 Mo; O to 1 Mo (×2)", "NH*": "N to 4 Mo"}, "along_the_path": {"before": {"eV_against_the_top_on_the_structures_mesh": -1.06, "parting_Mo1–N3_Å": 1.96, "bonded": "Mo to 4 Mo; Cl to 1 Mo; N to 1 Mo; O to 1 Mo (×2)"}, "top": {"eV_against_the_top_on_the_structures_mesh": 0.0, "parting_Mo1–N3_Å": 2.9, "bonded": "Mo to 4 Mo; Cl to 1 Mo; N to 1 Mo; O to 1 Mo (×2)"}, "after": {"eV_against_the_top_on_the_structures_mesh": -0.48, "parting_Mo1–N3_Å": 3.84, "bonded": "Mo to 4 Mo; Cl to 1 Mo; N to 2 Mo; O to 1 Mo (×2)"}}, "at_the_top": {"bonds_to_the_slab_Å": {"Mo1–Mo(s)": [2.68, 2.79, 2.9, 2.9], "Cl2–Mo(s)": [2.52], "N3–Mo(s)": [1.89], "O5–Mo(s)": [2.0], "O6–Mo(s)": [2.02]}, "own_bonds_Å": {"Mo1–Cl2": 2.46, "N3–H4": 1.03, "Mo1–O5": 1.84, "Mo1–O6": 1.82}, "bader_charge_e": -1.82, "bader_charges_e": {"Mo1": 1.42, "Cl2": -0.59, "N3": -1.12, "H4": 0.34, "O5": -0.95, "O6": -0.92}, "work_function_eV": {"clean": 4.15, "with_it": 4.52}, "d_band_centre_of_the_bonded_atoms_when_clean_eV": -0.3, "largest_move_of_a_slab_atom_Å": 0.28, "wavenumbers_cm-1": "210i 102 110 120 189 208 215 248 293 318 407 450 487 604 640 686 712 3315", "structure_Å": "Mo1 0.00 0.00 1.70; Cl2 1.40 -1.92 2.30; N3 -2.17 -1.91 1.46; H4 -2.02 -2.69 2.11; O5 -1.42 1.17 1.80; O6 1.39 1.17 1.80; Mo(s) 1.56 1.31 -0.20; Mo(s) -1.42 -1.61 -0.25; Mo(s) -1.36 1.32 -0.19; Mo(s) 1.47 -1.63 -0.20"}}, "doubts": ["Some of these results are doubtful; see the notes after them."], "notes_on_the_results": {"doubts": ["MoO2(NH)Cl* had the program's warning on its electronic state: density in vacuum."]}, "run_times": ["a search for a fragment's poses with the learned potential PET-MAD (114 atoms): 1,569 s on 16 vCPUs (Intel Xeon).", "a search for a step's saddles with the learned potential PET-MAD (114 atoms): 1,316 s on 16 vCPUs (AMD EPYC).", "rev-vdW-DF2 search for a saddle and its ends in our DFT code, with the learned potential PET-MAD choosing the steps (114 atoms): 3,158 s on 16 vCPUs (Intel Xeon).", "rev-vdW-DF2 relaxation of a slab in our DFT code (108 atoms): 56 s on 16 vCPUs (AMD EPYC).", "rev-vdW-DF2 single point on a slab in our DFT code, with a search for lower electronic states, 3 runs (108 to 114 atoms): 31 to 1,487 s each on 16 vCPUs (AMD EPYC, Intel Xeon).", "r²SCAN+rVV10 single point on a slab in our DFT code, with a search for lower electronic states, 2 runs (108 to 114 atoms): 227 to 301 s each on 16 vCPUs (AMD EPYC).", "optB88-vdW single point on a slab in our DFT code, with a search for lower electronic states, 2 runs (108 to 114 atoms): 95 to 106 s each on 16 vCPUs (AMD EPYC, Intel Xeon).", "RPBE single point on a slab in our DFT code, with a search for lower electronic states, 2 runs (108 to 114 atoms): 68 to 122 s each on 16 vCPUs (AMD EPYC, Intel Xeon).", "searches for saddles and their ends with a learned potential, and not DFT (114 atoms): 20 s on one shared H100.", "rev-vdW-DF2 force constants of an adsorbate by finite differences in our DFT code (114 atoms): 773 s on 16 vCPUs (AMD EPYC)."]}